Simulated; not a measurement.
{"material": "amorphous Hf₃₉Si₃₈Zr₂₃ oxide", "family": "amorphous high-κ oxides", "design": {"base": "Hf", "second": "Si", "second_percent": 38, "third": "Zr", "third_percent": 23, "fourth": null, "fourth_percent": 0, "nitrogen": 0}, "nominal_atomic_percent": {"Hf": 13.0, "O": 66.67, "Si": 12.67, "Zr": 7.67}, "method": "One cell of this glass, which learned potentials quenched from the melt and DFT then relaxed. One cell's values scatter about the glass's. Springs kept the hot anions from pairing. So fast a quench leaves more disorder than a real glass has, and the composition may really crystallise or unmix. VASP then calculated the cells in r²SCAN+rVV10 at one k-point, without spin. A cell counts as relaxed if no force is over 0.15 eV/Å. A learned potential proposes how the ions follow a strain or a field, and directions in which it slides are pinned. That can leave one cell's modulus a fifth too high. The moduli are Voigt's averages, an upper bound. Neighbours are counted within 1.32 times the cation's usual distance to its three nearest anions, and their means are over the cations. The mean bond length averages each kind of bond's median. The formation energy is from the elements' crystals and molecules, whose runs had their own cutoff and k-meshes, with no correction. The electrons' responses are plain r²SCAN's. The spectrum is of independent electrons on a finer mesh, with the empty bands raised by HSE06's shift. Tauc's line is fitted where α is 30,000 to 200,000 per cm, and no gap is given where it ends well below the cells' lowest transitions. The index is at 633 nm, from ε∞ in a finite field, with that spectrum's dispersion.", "check_against_measurements": {"summary": "Against measurements on dense films and bulk glasses of oxides and oxynitrides, this method's mean error, and its root-mean-square error in a change, were: density 1% low and 5% (45 cases); Young's modulus 18% low and 21% (29 cases); index 1% high and 3% (34 cases); dielectric constant κ 3% low and 37% (76 cases); Tauc gap 13% low and 23% (31 cases, and 1 with no value). Over amorphous materials of all sorts, they were 1% high and 2% for 50 bond lengths, and 1% high and 13% for 53 coordination numbers. No formation energy or thermal conductivity was compared.", "properties": {"density": {"bar": "met", "least_change_taken_as_resolved": "12%"}, "Young's modulus": {"bar": "missed, with an error in a change of 21% (23% among films), against a bar of 11% and 64% for predicting no change", "least_change_taken_as_resolved": "26%"}, "refractive index": {"bar": "missed, with an error in a change of 4.1% among films, against a bar of 3.5% and 19% for predicting no change", "least_change_taken_as_resolved": "7%"}, "dielectric constant κ": {"bar": "missed, with an error in a change of 37% (45% among films), against a bar of 15% and 90% for predicting no change", "least_change_taken_as_resolved": "57%"}, "Tauc gap": {"bar": "missed, with an error in a change of 23%, against a bar of 9% and 39% for predicting no change", "least_change_taken_as_resolved": "26%"}, "mean bond length": {"bar": "missed, with an error in a change of 2.7% among films, against a bar of 2% and 22% for predicting no change", "least_change_taken_as_resolved": "4%"}, "mean coordination number": {"bar": "missed, with an error in a change of 13% (15% among films), against a bar of 10% and 69% for predicting no change", "least_change_taken_as_resolved": "17%"}}}, "atoms_in_the_cell": {"Hf": 13, "O": 64, "Si": 12, "Zr": 7}, "density_g_per_cm3": 6.064, "youngs_modulus_gpa": 105.728, "mean_coordination": 5.5, "mean_bond_length_angstrom": 1.975, "formation_energy_ev_per_atom": -3.381, "bulk_modulus_gpa": 100.25, "shear_modulus_gpa": 39.921, "failures": [], "structure_from_the_learned_potential": {"cubic_cell_side_angstrom": 10.61, "positions_angstrom": {"Hf": [[6.975, 0.44, 5.009], [8.927, 7.915, 3.363], [10.203, 1.814, 4.874], [2.969, 5.95, 9.261], [5.055, 0.001, 1.742], [1.743, 9.022, 10.399], [7.864, 0.597, 0.132], [3.692, 1.186, 4.495], [7.996, 3.338, 8.853], [9.563, 6.366, 10.272], [5.182, 3.489, 10.181], [3.517, 3.443, 2.048], [4.484, 2.928, 7.111]], "O": [[5.091, 6.904, 8.518], [5.733, 6.91, 3.699], [1.547, 4.971, 10.257], [3.615, 10.218, 0.01], [2.551, 7.671, 8.056], [8.673, 9.712, 9.671], [8.492, 3.866, 6.921], [5.412, 3.259, 1.605], [2.842, 9.954, 6.706], [3.136, 7.503, 0.054], [9.698, 5.23, 1.198], [0.33, 3.522, 5.317], [0.465, 2.929, 0.718], [7.681, 2.85, 0.325], [7.432, 6.298, 7.42], [7.977, 10.477, 6.548], [4.976, 8.438, 5.532], [6.619, 4.923, 9.587], [3.797, 1.404, 2.452], [1.287, 4.651, 2.492], [0.992, 10.306, 8.945], [8.48, 7.716, 1.396], [0.56, 1.199, 3.253], [5.941, 7.006, 0.899], [7.177, 9.054, 4.005], [9.359, 0.627, 1.38], [10.343, 1.812, 7.114], [9.806, 5.805, 6.405], [3.017, 2.776, 0.176], [1.28, 2.82, 8.738], [6.6, 9.522, 0.604], [0.596, 0.072, 5.862], [5.549, 1.185, 10.4], [9.514, 4.768, 9.08], [7.073, 4.802, 2.876], [10.456, 6.698, 3.481], [5.231, 10.434, 3.988], [4.106, 4.536, 5.963], [4.004, 5.121, 3.222], [7.631, 7.289, 9.698], [1.502, 5.39, 7.694], [2.839, 2.013, 6.226], [6.755, 4.789, 5.465], [1.413, 8.135, 5.354], [8.092, 6.538, 4.745], [5.162, 9.876, 8.457], [9.514, 3.272, 2.826], [1.01, 9.854, 1.371], [8.559, 1.471, 8.998], [3.974, 4.235, 8.67], [8.215, 1.799, 4.357], [9.884, 9.593, 3.376], [2.305, 7.116, 2.572], [1.982, 5.632, 4.769], [10.016, 8.434, 7.502], [6.099, 2.782, 8.35], [5.425, 1.693, 5.657], [2.562, 10.228, 4.151], [2.982, 3.124, 4.03], [4.06, 5.088, 0.504], [6.763, 1.0, 2.162], [4.693, 8.72, 2.53], [0.445, 7.536, 10.013], [3.674, 1.406, 8.524]], "Si": [[10.526, 4.0, 1.826], [1.326, 6.131, 3.33], [1.587, 3.362, 10.227], [8.155, 5.416, 6.243], [6.583, 6.338, 8.774], [4.492, 0.353, 9.451], [3.264, 4.643, 4.63], [5.546, 8.61, 3.993], [1.804, 9.67, 5.423], [10.559, 0.038, 2.302], [6.759, 5.719, 4.134], [7.105, 7.992, 0.529]], "Zr": [[1.668, 1.051, 7.617], [4.148, 6.751, 1.776], [0.705, 7.146, 6.915], [7.529, 2.925, 2.35], [4.268, 8.513, 7.354], [9.406, 10.301, 7.976], [0.071, 3.989, 7.231]]}}, "structure_relaxed_by_dft": {"cubic_cell_side_angstrom": 10.576, "positions_angstrom": {"Hf": [[6.91, 0.484, 4.838], [8.917, 7.895, 3.379], [10.172, 1.875, 4.804], [3.006, 5.912, 9.23], [5.009, 10.55, 1.765], [1.761, 8.959, 10.27], [7.843, 0.582, 0.107], [3.583, 1.104, 4.515], [7.99, 3.345, 8.806], [9.513, 6.369, 10.248], [5.214, 3.453, 10.194], [3.498, 3.383, 2.069], [4.507, 2.9, 7.087]], "O": [[5.042, 6.87, 8.521], [5.759, 6.86, 3.655], [1.59, 4.942, 10.248], [3.581, 10.127, 10.542], [2.568, 7.797, 8.177], [8.641, 9.706, 9.605], [8.517, 3.889, 6.893], [5.403, 3.186, 1.656], [2.912, 9.99, 6.575], [3.053, 7.414, 0.116], [9.738, 5.267, 1.217], [0.355, 3.579, 5.256], [0.456, 2.917, 0.708], [7.595, 2.827, 0.308], [7.359, 6.292, 7.382], [7.862, 0.013, 6.443], [4.949, 8.299, 5.508], [6.614, 4.902, 9.548], [3.73, 1.345, 2.473], [1.338, 4.631, 2.497], [0.992, 10.201, 8.799], [8.471, 7.687, 1.398], [0.6, 1.205, 3.205], [5.919, 6.959, 0.871], [7.146, 9.02, 3.972], [9.276, 0.657, 1.429], [10.295, 1.857, 7.034], [9.802, 5.864, 6.491], [3.012, 2.719, 0.188], [1.264, 2.814, 8.699], [6.588, 9.496, 0.633], [0.595, 0.089, 5.831], [5.53, 1.143, 10.411], [9.478, 4.787, 9.088], [7.118, 4.79, 2.834], [10.442, 6.679, 3.486], [5.119, 10.319, 4.015], [4.148, 4.523, 5.969], [4.037, 5.063, 3.228], [7.601, 7.284, 9.662], [1.549, 5.444, 7.712], [2.808, 2.059, 6.222], [6.768, 4.748, 5.44], [1.355, 8.068, 5.58], [8.099, 6.51, 4.755], [5.201, 9.844, 8.424], [9.525, 3.282, 2.833], [0.917, 9.78, 1.25], [8.578, 1.498, 8.983], [3.994, 4.18, 8.659], [8.192, 1.875, 4.305], [9.881, 9.569, 3.378], [2.335, 7.118, 2.651], [2.025, 5.592, 4.786], [9.666, 8.494, 7.318], [6.11, 2.73, 8.333], [5.363, 1.697, 5.556], [2.471, 10.075, 4.064], [2.993, 3.083, 4.048], [4.083, 5.028, 0.515], [6.692, 0.959, 2.321], [4.692, 8.653, 2.496], [0.409, 7.486, 9.629], [3.671, 1.381, 8.491]], "Si": [[10.534, 4.005, 1.826], [1.352, 6.106, 3.379], [1.599, 3.335, 10.193], [8.158, 5.439, 6.232], [6.548, 6.326, 8.755], [4.489, 0.334, 9.417], [3.293, 4.605, 4.642], [5.518, 8.544, 3.982], [1.764, 9.588, 5.395], [10.534, 0.038, 2.271], [6.773, 5.67, 4.11], [7.081, 7.963, 0.544]], "Zr": [[1.654, 1.066, 7.565], [4.132, 6.688, 1.793], [0.596, 7.278, 7.246], [7.523, 2.891, 2.36], [4.265, 8.505, 7.322], [9.295, 10.36, 7.849], [0.133, 4.037, 7.165]]}}, "run_times": ["melt and quench on the learned potential PET-MAD-S 1.6 (with VASP's single points, to correct its pressure), 6 runs (96 to 102 atoms): 6,240 to 8,439 s each on 4 vCPUs (AMD EPYC).", "r²SCAN+rVV10 relaxation in VASP, 6 runs (96 to 102 atoms): 288 to 3,905 s each on 16 vCPUs (AMD EPYC, Intel Xeon).", "r²SCAN response to a field in VASP, 4 runs (96 to 102 atoms): 1,458 to 2,022 s each on 16 vCPUs (AMD EPYC, Intel Xeon).", "r²SCAN+rVV10 force constants in VASP, 4 runs (96 to 102 atoms): 448 to 1,258 s each on 16 vCPUs (AMD EPYC, Intel Xeon).", "r²SCAN+rVV10 elastic constants in VASP, 6 runs (96 to 102 atoms): 893 to 2,011 s each on 16 vCPUs (AMD EPYC, Intel Xeon).", "HSE06 levels in VASP, 4 runs (96 to 102 atoms): 255 to 312 s each on 16 vCPUs (AMD EPYC).", "r²SCAN optical spectrum in VASP, 4 runs (96 to 102 atoms): 522 to 789 s each on 16 vCPUs (AMD EPYC, Intel Xeon)."]}